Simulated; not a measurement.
{"formula": "TaVO4", "space_group": "P2/c", "property": "vacancy", "of": {"defect": "V vacancy", "charge": 0}, "method": {"name": "r²SCAN+U (U = 1 eV on V) supercell, relaxed in a fixed cell", "program": "dft", "known_error": ""}, "notes": ["It is in an antiferromagnetic supercell of 96 atoms that repeats every 10.8 Å.", "With a U, the energy of elemental V has a shift that is fitted to measured formation enthalpies.", "In the compound the chemical potential of V is at most its element's, and wherever it is lower, the vacancy costs less by as much.", "Only the neutral defect was calculated, though in a crystal with a gap a charged one may cost less.", "The values leave out spin–orbit coupling.", "The remaining notes are on the crystal's structure and ground state.", "In our tests on oxides, the gap in r²SCAN with a U missed measured ones by 0.5 eV on average, and was about as often too wide as too narrow.", "r²SCAN+U can choose the wrong magnetic order, or give one to a crystal that really has none."], "values": {"formation_energy_with_its_atom_put_in_its_element_eV": 5.67, "element_as": "V's fitted energy", "change_of_net_moment_muB": 1.0}, "structure": {"cell": {"a": 4.642, "b": 5.591, "c": 5.062, "beta": 91.29}, "sites": [["Ta", "2e", 0, 0.1758, 0.25], ["V", "2f", 0.5, 0.6532, 0.25], ["O", "4g", 0.224, 0.1158, 0.5813], ["O", "4g", 0.2688, 0.3832, 0.091]], "relaxed_in": "r²SCAN+U (U = 1 eV on V)", "starting_structure": "a calculated one from the Alexandria database"}, "ground_state": {"method": "r²SCAN+U", "program": "dft", "energy_above_hull_meV_per_atom": 0, "magnetic_order": "antiferromagnetic"}, "notes_on_the_results": {"notes": ["Relaxing moves the nearest atoms: 6 O by 0.13 to 0.23 Å outwards.", "The crystal's gap in r²SCAN+U is 1.52 eV, and the vacancy leaves 6.0 empty states in it, about 1.0 eV above the valence band.", "If V's charge in the crystal is +3, as was assumed, its vacancy leaves three holes. A U can hold them on single atoms, so relaxations were started with them on chosen atoms, and with none chosen. In the lowest, they go mainly to 2 V at 3.1 Å and 1 V at 5.6 Å from the empty site. The moment within those atoms' spheres is 0.8 μB, against 1.5 in the crystal. Of the three starts, one ended in that state. The start on 1 V at 3.1 Å and 2 V at 4.6 Å ended with them on 2 V at 3.1 Å and 1 V at 4.6 Å, 0.11 eV higher. The start with none chosen ended with them partly on 2 V at 3.1 Å and 2 V at 5.6 Å, 0.22 eV higher. No start put a lone hole on a single anion. Other placements may be lower.", "A learned potential (PET-OMat) gave DFT its first guess, and found no other low minimum by pushing the atoms around this vacancy. Five further starting structures for DFT had a new bond or two between the vacancy's anions, or one anion moved into the empty site. One of the first kind gave the lowest form, though those anions moved apart again. Also relaxed: the same site from a starting structure with bonded anions, 0.04 eV higher (its largest move is O's 0.27 Å); the same site from its first guess, 0.10 eV higher (its largest move is O's 0.26 Å); the same site from a starting structure with an anion in the empty site, 0.39 eV higher (its largest move is O's 0.26 Å)."]}, "run_times": {"this_property": ["The learned potential PET-OMat, relaxations of a supercell with a vacancy (95 atoms, 1 defect position): 65 s on 16 vCPUs (AMD EPYC).", "r²SCAN+U relaxation in a fixed cell, 19 runs (9 k-points, spin-polarised): from 5.3 min (96 atoms, 5 steps) to 19 min (95 atoms, 11 steps) on 16 vCPUs (Intel Xeon), summing to 4.1 h.", "r²SCAN+U single point (24 atoms, 36 k-points, spin-polarised): 35 s on 4 vCPUs (Intel Xeon).", "r²SCAN+U single point, 4 runs (spin-polarised): from 9 s (24 atoms, 64 k-points) to 2.6 min (95 atoms, 16 k-points) on 16 vCPUs, summing to 6.8 min.", "Together these used 67 vCPU-hours.", "Its runs, timed or not, include those on the perfect crystal, but not any shared ones behind its element's energy."]}}